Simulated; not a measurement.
{"material": "amorphous Hf₇₀Si₁₉Al₁₁ oxide", "family": "amorphous high-κ oxides", "design": {"base": "Hf", "second": "Si", "second_percent": 19, "third": "Al", "third_percent": 11, "fourth": null, "fourth_percent": 0, "nitrogen": 0}, "nominal_atomic_percent": {"Al": 3.74, "Hf": 23.77, "O": 66.04, "Si": 6.45}, "method": "One cell of this glass, which learned potentials quenched from the melt and DFT then relaxed. One cell's values scatter about the glass's. Springs kept the hot anions from pairing. So fast a quench leaves more disorder than a real glass has, and the composition may really crystallise or unmix. VASP then calculated the cells in r²SCAN+rVV10 at one k-point, without spin. A cell counts as relaxed if no force is over 0.15 eV/Å. A learned potential proposes how the ions follow a strain or a field, and directions in which it slides are pinned. That can leave one cell's modulus a fifth too high. The moduli are Voigt's averages, an upper bound. Neighbours are counted within 1.32 times the cation's usual distance to its three nearest anions, and their means are over the cations. The mean bond length averages each kind of bond's median. The formation energy is from the elements' crystals and molecules, whose runs had their own cutoff and k-meshes, with no correction. The electrons' responses are plain r²SCAN's. The spectrum is of independent electrons on a finer mesh, with the empty bands raised by HSE06's shift. Tauc's line is fitted where α is 30,000 to 200,000 per cm, and no gap is given where it ends well below the cells' lowest transitions. The index is at 633 nm, from ε∞ in a finite field, with that spectrum's dispersion.", "check_against_measurements": {"summary": "Against measurements on dense films and bulk glasses of oxides and oxynitrides, this method's mean error, and its root-mean-square error in a change, were: density 1% low and 5% (45 cases); Young's modulus 18% low and 21% (29 cases); index 1% high and 3% (34 cases); dielectric constant κ 3% low and 37% (76 cases); Tauc gap 13% low and 23% (31 cases, and 1 with no value). Over amorphous materials of all sorts, they were 1% high and 2% for 50 bond lengths, and 1% high and 13% for 53 coordination numbers. No formation energy or thermal conductivity was compared.", "properties": {"density": {"bar": "met", "least_change_taken_as_resolved": "12%"}, "Young's modulus": {"bar": "missed, with an error in a change of 21% (23% among films), against a bar of 11% and 64% for predicting no change", "least_change_taken_as_resolved": "26%"}, "refractive index": {"bar": "missed, with an error in a change of 4.1% among films, against a bar of 3.5% and 19% for predicting no change", "least_change_taken_as_resolved": "7%"}, "dielectric constant κ": {"bar": "missed, with an error in a change of 37% (45% among films), against a bar of 15% and 90% for predicting no change", "least_change_taken_as_resolved": "57%"}, "Tauc gap": {"bar": "missed, with an error in a change of 23%, against a bar of 9% and 39% for predicting no change", "least_change_taken_as_resolved": "26%"}, "mean bond length": {"bar": "missed, with an error in a change of 2.7% among films, against a bar of 2% and 22% for predicting no change", "least_change_taken_as_resolved": "4%"}, "mean coordination number": {"bar": "missed, with an error in a change of 13% (15% among films), against a bar of 10% and 69% for predicting no change", "least_change_taken_as_resolved": "17%"}}}, "atoms_in_the_cell": {"Al": 4, "Hf": 24, "O": 66, "Si": 6}, "density_g_per_cm3": 7.598, "youngs_modulus_gpa": 166.155, "mean_coordination": 6.0, "mean_bond_length_angstrom": 2.036, "formation_energy_ev_per_atom": -3.514, "bulk_modulus_gpa": 140.44, "shear_modulus_gpa": 63.768, "failures": [], "structure_from_the_learned_potential": {"cubic_cell_side_angstrom": 10.73, "positions_angstrom": {"Al": [[3.836, 0.279, 7.117], [10.348, 3.879, 5.388], [5.019, 7.204, 0.682], [1.819, 4.912, 3.909]], "Hf": [[8.426, 9.841, 3.864], [6.299, 1.517, 1.837], [9.46, 2.691, 8.198], [3.331, 8.42, 9.359], [3.619, 1.695, 10.346], [1.03, 0.427, 2.112], [9.011, 10.101, 7.34], [9.359, 2.928, 0.781], [2.284, 7.251, 1.735], [3.838, 4.939, 9.389], [3.798, 9.546, 3.826], [5.076, 7.63, 6.755], [5.949, 10.268, 9.248], [5.883, 6.864, 3.554], [9.012, 10.715, 10.509], [8.258, 6.892, 5.427], [0.191, 8.259, 10.266], [4.161, 1.777, 4.29], [0.586, 6.089, 7.364], [5.713, 2.926, 7.302], [2.337, 3.569, 6.985], [9.912, 6.086, 2.787], [0.748, 8.459, 4.422], [0.899, 0.68, 5.573]], "O": [[10.15, 1.137, 7.084], [8.167, 1.269, 1.042], [7.056, 8.511, 4.296], [2.187, 9.599, 5.24], [9.754, 5.647, 5.923], [7.859, 0.395, 8.734], [8.901, 7.353, 0.234], [3.309, 6.628, 10.723], [4.283, 7.864, 2.277], [0.029, 4.488, 3.692], [2.005, 0.117, 7.237], [8.343, 9.363, 1.953], [1.359, 8.265, 8.452], [1.388, 7.53, 6.172], [3.763, 3.575, 0.7], [7.172, 3.475, 0.781], [2.4, 0.911, 0.831], [1.956, 9.08, 2.811], [6.604, 7.403, 1.559], [3.593, 2.099, 6.279], [5.504, 0.993, 0.088], [2.047, 5.258, 8.391], [7.99, 6.035, 3.504], [4.27, 4.368, 7.292], [7.388, 9.371, 10.473], [4.428, 7.847, 4.786], [4.342, 6.757, 8.387], [6.221, 2.344, 5.328], [8.561, 8.268, 6.747], [9.93, 1.689, 9.945], [9.572, 7.947, 4.025], [5.333, 1.077, 7.88], [1.203, 6.69, 3.599], [8.911, 2.843, 5.13], [0.101, 9.532, 6.363], [7.619, 1.101, 3.467], [0.342, 7.052, 1.269], [4.992, 0.252, 2.909], [5.084, 2.815, 2.688], [4.451, 10.689, 5.404], [5.05, 5.284, 2.777], [0.06, 3.916, 7.298], [10.282, 6.452, 9.207], [2.05, 8.702, 0.168], [2.393, 0.853, 3.748], [6.328, 6.343, 5.693], [5.438, 5.585, 0.048], [6.04, 9.046, 7.667], [1.78, 5.053, 5.715], [10.706, 2.084, 1.936], [5.617, 3.664, 9.326], [9.844, 9.475, 9.085], [2.875, 2.89, 8.944], [3.124, 3.581, 3.757], [3.431, 8.892, 7.245], [5.059, 8.626, 10.353], [1.015, 2.632, 5.469], [9.708, 4.06, 9.782], [10.536, 10.473, 3.932], [7.657, 3.152, 7.632], [3.772, 10.529, 9.166], [8.075, 0.281, 5.662], [7.691, 5.447, 9.735], [10.619, 9.991, 0.799], [2.603, 5.262, 2.249], [9.422, 5.048, 1.123]], "Si": [[7.759, 8.288, 0.893], [7.731, 1.774, 4.985], [9.234, 5.647, 10.242], [3.937, 4.135, 2.316], [6.565, 4.487, 10.397], [1.737, 9.073, 6.931]]}}, "structure_relaxed_by_dft": {"cubic_cell_side_angstrom": 10.707, "positions_angstrom": {"Al": [[3.83, 0.277, 7.111], [10.332, 3.863, 5.372], [5.004, 7.187, 0.687], [1.81, 4.888, 3.892]], "Hf": [[8.407, 9.816, 3.868], [6.297, 1.52, 1.827], [9.432, 2.679, 8.182], [3.327, 8.403, 9.338], [3.617, 1.689, 10.303], [1.048, 0.403, 2.113], [8.988, 10.086, 7.34], [9.366, 2.924, 0.782], [2.28, 7.229, 1.738], [3.819, 4.944, 9.363], [3.785, 9.539, 3.815], [5.063, 7.619, 6.734], [5.942, 10.253, 9.24], [5.864, 6.843, 3.546], [9.003, 10.698, 10.506], [8.235, 6.863, 5.411], [0.196, 8.244, 10.247], [4.173, 1.773, 4.291], [0.576, 6.077, 7.345], [5.69, 2.934, 7.287], [2.332, 3.563, 6.966], [9.89, 6.071, 2.78], [0.74, 8.432, 4.417], [0.893, 0.678, 5.558]], "O": [[10.128, 1.131, 7.059], [8.165, 1.285, 1.046], [7.037, 8.482, 4.28], [2.181, 9.58, 5.23], [9.747, 5.631, 5.89], [7.851, 0.418, 8.725], [8.882, 7.339, 0.24], [3.296, 6.607, 10.697], [4.264, 7.852, 2.275], [0.023, 4.461, 3.669], [1.993, 0.119, 7.229], [8.315, 9.375, 1.94], [1.352, 8.254, 8.437], [1.383, 7.512, 6.159], [3.76, 3.537, 0.705], [7.158, 3.473, 0.778], [2.42, 0.88, 0.824], [1.937, 9.059, 2.807], [6.586, 7.39, 1.562], [3.594, 2.09, 6.273], [5.494, 0.993, 0.084], [2.04, 5.259, 8.367], [7.968, 6.012, 3.495], [4.254, 4.381, 7.25], [7.379, 9.347, 10.432], [4.411, 7.835, 4.777], [4.345, 6.747, 8.378], [6.198, 2.332, 5.319], [8.548, 8.257, 6.708], [9.926, 1.684, 9.924], [9.542, 7.925, 3.999], [5.315, 1.089, 7.887], [1.198, 6.663, 3.591], [8.89, 2.837, 5.118], [0.095, 9.508, 6.351], [7.602, 1.098, 3.455], [0.337, 7.028, 1.266], [4.993, 0.251, 2.906], [5.092, 2.813, 2.696], [4.453, 10.662, 5.403], [5.033, 5.273, 2.762], [0.054, 3.907, 7.284], [10.262, 6.44, 9.19], [2.054, 8.673, 0.178], [2.408, 0.829, 3.739], [6.31, 6.327, 5.686], [5.415, 5.573, 0.055], [6.028, 9.037, 7.653], [1.759, 5.047, 5.697], [0.003, 2.063, 1.931], [5.591, 3.661, 9.303], [9.822, 9.457, 9.071], [2.862, 2.896, 8.912], [3.119, 3.562, 3.755], [3.421, 8.869, 7.229], [5.044, 8.614, 10.344], [1.021, 2.629, 5.447], [9.676, 4.053, 9.748], [10.513, 10.448, 3.931], [7.633, 3.161, 7.614], [3.759, 10.499, 9.132], [8.048, 0.277, 5.654], [7.662, 5.454, 9.698], [10.604, 9.959, 0.807], [2.59, 5.232, 2.236], [9.398, 5.037, 1.116]], "Si": [[7.737, 8.278, 0.892], [7.708, 1.768, 4.971], [9.206, 5.638, 10.217], [3.931, 4.112, 2.31], [6.546, 4.483, 10.374], [1.729, 9.058, 6.917]]}}, "run_times": ["melt and quench on the learned potential PET-MAD-S 1.6 (with VASP's single points, to correct its pressure), 6 runs (98 to 103 atoms): 6,264 to 8,141 s each on 4 vCPUs (AMD EPYC).", "r²SCAN+rVV10 relaxation in VASP, 6 runs (98 to 103 atoms): 363 to 710 s each on 16 vCPUs (AMD EPYC).", "r²SCAN response to a field in VASP, 4 runs (100 to 103 atoms): 1,118 to 2,053 s each on 16 vCPUs (AMD EPYC).", "r²SCAN+rVV10 force constants in VASP, 4 runs (100 to 103 atoms): 500 to 836 s each on 16 vCPUs (AMD EPYC).", "r²SCAN+rVV10 elastic constants in VASP, 6 runs (98 to 103 atoms): 1,009 to 1,761 s each on 16 vCPUs (AMD EPYC).", "HSE06 levels in VASP, 4 runs (100 to 103 atoms): 172 to 270 s each on 16 vCPUs (AMD EPYC).", "r²SCAN optical spectrum in VASP, 4 runs (100 to 103 atoms): 547 to 976 s each on 16 vCPUs (AMD EPYC)."]}